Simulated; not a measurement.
{"formula": "As2Te2S", "space_group": "R-3m", "property": "vacancy", "of": {"defect": "As vacancy", "charge": 0}, "method": {"name": "r²SCAN+rVV10 supercell, relaxed in a fixed cell", "program": "dft", "known_error": "In 25 pure metals the vacancy's energy was 0.3 eV from the measured one on average and up to 1.1 eV off, and five vacancies other than O's in compounds with a gap were 0.2 to 1.1 eV too low; no alloy or metallic compound was checked, and of magnetic compounds only two oxides, whose O vacancies were 0.3 and 0.9 eV too high."}, "notes": ["It is in a supercell of 60 atoms that repeats every 11.7 Å.", "In the compound the chemical potential of As is at most its element's, and wherever it is lower, the vacancy costs less by as much.", "This functional tends to spread holes that may really be localised, with a distortion and a deep level, and no starting structure was made to localise a single one.", "Only the neutral defect was calculated, though in a crystal with a gap a charged one may cost less.", "The values leave out spin–orbit coupling.", "The remaining notes are on the crystal's structure and ground state.", "Without spin–orbit coupling, a narrow gap in r²SCAN+rVV10 of a compound of Sb, Te, Hg or Tl can be too wide as well as too narrow.", "With spin–orbit coupling a gap in r²SCAN+rVV10 is usually too narrow, so it needn't be nearer the real one than the gap without."], "caution": "Some of these results are doubtful; see the notes after them.", "values": {"formation_energy_with_its_atom_put_in_its_element_eV": 1.51, "the_same_with_no_atom_moved_eV": 2.07, "element_as": "grey As (space group R-3m)", "change_of_net_moment_muB": null}, "structure": {"cell": {"a": 3.903, "c": 29.137}, "sites": [["As", "6c", 0, 0, 0.3868], ["Te", "6c", 0, 0, 0.224], ["S", "3a", 0, 0, 0]], "relaxed_in": "r²SCAN+rVV10", "starting_structure": "a calculated one from the Alexandria database"}, "ground_state": {"method": "r²SCAN+rVV10", "program": "dft", "energy_above_hull_meV_per_atom": 31, "magnetic_order": "none"}, "notes_on_the_results": {"notes": ["Relaxing moves the nearest atoms: 3 S by 0.10 Å outwards on average; 3 Te by 0.01 Å inwards on average.", "It has no moment in this cell, where both spins share an odd number of electrons equally, though a lone vacancy would have at least one unpaired. The crystal's gap in r²SCAN+rVV10 is 0.76 eV, and the vacancy leaves 3.0 holes in the valence band or near it. Electrons or holes crowd the band of so small a cell, and an estimate of that, 0.16 eV, has been taken off the energy. Even so, the vacancy's energy can lie 0.5 eV from a lone one's.", "One S lies 8.3 Å away, about as far as the supercell reaches, yet its bond to one As, which is 6.7 Å from the defect, goes from 2.75 to 2.94 Å. So the distortion may be that of the defect and its copies together, and a lone one's may differ. A learned potential (PET-OMat) gave DFT its first guess, and found no other low minimum by pushing the atoms around this vacancy. From the undistorted crystal, DFT reached the same energy. Two further starting structures for DFT had a new bond between two of the vacancy's anions, or one anion moved into the empty site. Those gave no clearly lower form. Also relaxed: the same site from a starting structure with an anion in the empty site, 0.43 eV higher (its largest move is S's 2.02 Å, its shortest new contact is As–S at 2.34 Å and its highest filled level lies about 0.7 eV above the valence band); the same site from a starting structure with bonded anions, 0.45 eV higher (its largest move is S's 1.15 Å and its shortest new contact is S–S at 2.08 Å). A hybrid might put the form with bonded anions lowest, since a functional without exact exchange favours holes that are spread out. HSE with 34.5% exact exchange and spin–orbit coupling puts the Te–Te pair of CdTe's Cd vacancy 0.52 eV under the tetrahedral form (Kavanagh et al., arXiv:2103.00984)."]}, "run_times": {"this_property": ["The learned potential PET-OMat, relaxations of a supercell with a vacancy (59 atoms, 1 defect position): 33 s on 16 vCPUs (AMD EPYC).", "r²SCAN+rVV10 relaxation in a fixed cell, 3 runs (8 k-points): from 86 s (59 atoms, 9 steps) to 3.2 min (60 atoms, 7 steps) on 16 vCPUs (Intel Xeon), summing to 7.8 min.", "r²SCAN+rVV10 relaxation in a fixed cell, 2 runs (59 atoms, 8 k-points): 7 s (11 steps) and 8 s (12 steps) on one H100 GPU.", "r²SCAN+rVV10 single point, 5 runs: from 46 s (59 atoms, 30 k-points) to 2.0 min (59 atoms, 8 k-points, spin-polarised) on 16 vCPUs, summing to 7.0 min.", "r²SCAN+rVV10 single point, 7 runs: from 4 s (5 atoms, 96 k-points) to 17 min (59 atoms, 8 k-points, spin-polarised) on 4 vCPUs, summing to 43 min.", "r²SCAN+rVV10 single point (59 atoms, 8 k-points, spin-polarised): 5 s on one H100 GPU.", "Together these used 7.0 vCPU-hours and 21 s of an H100.", "Its runs, timed or not, include those on the perfect crystal, but not any shared ones behind its element's energy."]}}